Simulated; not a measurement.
{"subject": "A step of wet etching: the Si–H bond of Si(OH)₃–H, attacked in water by ClO⁻, as an oxidant, with 3 further water molecules", "context": "The molecule can be a dissolved product of etching. The etchant is met in alkaline hypochlorite. Clusters and etchants are crossed systematically, so this needn't be a workable etch, and one step's rate isn't a film's etch rate.", "cluster_smiles": "O[Si:1](O)(O)[H:2]", "etchant_smiles": "[O-:3][Cl:4]", "numbered_atoms": "1 is the centre, 2 leaves it, and 3 or an atom like it attacks, and parts from 4. Protons on N, O, S and halogens are free to move, so the names are of the starting forms.", "total_charge": -1, "method": {"search": "A learned potential (OrbMol-v2), with a correction for the solvent that we fitted to DFT, searched at random for the complexes, intermediates and saddles, with protons passing directly or by way of the other molecules. It kept only paths on which the named etchant breaks the named bond, though a water may bind the centre too, and which leave the cluster's other bonds whole. So an attack by another of the molecules, on another bond or on a capping group may be faster. Most of that search ran on a quicker network that we taught to copy the potential, which then refined the lowest. All structures are closed shells, so no path by way of radicals, or of the solid's own electrons and holes, was searched.", "structures_and_vibrations": "B3LYP-D4 in PySCF, in a C-PCM continuum of water with SMD's radii (but at least 2 Å for metals), then converged the lowest candidates, followed each saddle downhill to both its ends by relaxations in short steps, and gave the vibrations, by differences of its forces. Its basis is def2-SVP on H to F, and def2-TZVP on heavier atoms without the main groups' f functions, with diffuse functions on N, chalcogens and halogens. Every structure, vibration and energy here is from DFT or beyond. ", "energies": "Final energies are single points by PySCF, in the def2-TZVPD basis with density fitting, in SMD's continuum of water at 25 °C, with SMD18's radii for Br and I and at least 2 Å for each metal. Elements past Kr have def2's scalar-relativistic core potentials, and there is no other relativity, no spin–orbit coupling and no counterpoise correction. The second continuum is C-PCM, with 1.2 times the van der Waals radii (1.32 Å for H, and at least 2.4 Å for metals) and no surface tensions. The values in a vacuum are on the same structures. There most ions with two or more negative charges don't bind their last electrons, which only the basis holds in. CCSD(T) is a composite estimate of its basis limit in a vacuum, with ωB97M-V's solvation energy added: Hartree–Fock in quadruple zeta, MP2's correlation extrapolated from triple and quadruple zeta (both by PySCF), and Psi4's DLPNO-CCSD(T) less its local MP2 in triple zeta, with its normal cut-offs, but for a tight one on pairs and looser ones on triples. The bases are jun-cc-pV(n+d)Z for H, B to F and Al to Cl, cc-pwCVnZ for the d block, and aug-cc-pwCVnZ less its highest diffuse shell for the heavier p block, with core potentials from Cu on. The d block's outer cores and the heavier p block's d shells are correlated, and other cores are frozen. On 14 small reactions of ours, the local approximation was 0.014 eV (0.6% of their mean size) from canonical CCSD(T) on average, and at most 0.04 eV (3%), and bound every complex a little too weakly.", "charges_and_bond_orders": "Charges, Wiberg's bond orders (both in intrinsic atomic orbitals) and frontier levels are ωB97M-V's in SMD. Atoms are numbered by their lines in that point's own structure, and angles are in degrees.", "free_energies": "A free energy adds to each method's energy the zero-point and thermal terms of a rigid rotor and harmonic oscillator, with Grimme's free-rotor entropy for soft modes, at 1 mol/L. Each state is the lowest arrangement that was found for it, with no symmetry number or entropy of conformers, so values are for one bond. Changes of conformer and of hydrogen bonds, the moves of protons away from an intermediate's centre or within the reactants' and products' complexes, and a metal's uptake of water are all taken to be fast.", "barriers_and_rates": "The barrier is the largest rise in free energy along the path, from the separate reactants, their complex, or any intermediate that is reached before that rise's top. B3LYP-D4, with estimated thermal terms, judges which minima off the path are so reached. But where such a minimum seemed deep enough to raise the barrier, and its way in lay within about 30 kJ/mol of that top, ωB97M-V at 25 °C settles it for all methods. Every method's barrier is along the path that is lowest by ωB97M-V, which needn't be its own lowest. Rates are Eyring's, with no tunnelling or recrossing. The continuum is that of pure water at 25 °C at every temperature, which is a rough stand-in for a hot or concentrated bath, and its own entropy is counted in the energy. Bringing molecules together costs a gas's entropy here, so a barrier from the separate reactants probably grows too fast with temperature, by roughly 15 kJ/mol in 100 K, and these rates give no reliable activation energy."}, "known_errors": "These calculations missed their check against measurements, in every method. On 31 measured rates of molecules in water, ωB97M-V's barriers are 13 kJ/mol (17%) off on average, which is over a hundredfold in rate. It orders 49 of 53 clearly different pairs of molecules' rates rightly, but its differences are about as far off as the measured ones are large. Against 19 etch rates of Si, Ge and their compounds, each taken as one site's barrier, it's 27 kJ/mol (30%) off, and orders only 16 of 21 clear pairs rightly, so it doesn't predict selectivities. Its 22 activation energies are 30 kJ/mol (51%) too low on average. No molecule tested an oxidation, fluoride's attack on Si, or any bond of Si or Ge but Si–O, and nothing tested HfO₂, ZrO₂, a low-k film or any III–V compound but AlN. For Si–Si and Si–H bonds, ωB97M-V's barriers are 4 kJ/mol (5%) off on average against five etch rates of silicon, in baths with no oxidant. The products' complex is the lowest oxidised form that was found, which may lie further steps beyond the last saddle. The search sought only the transfer of the oxidant's O, and not of its Cl, which may be much faster. In our own tests, three new searches in place of the one, with an earlier and less thorough way of following them up, moved 102 barriers by 4 kJ/mol (6%) on average, 13 of them by over 10, and by at most 26. Converging and vibrating the structures again in a triple-zeta basis on every atom moved 21 smaller cases' barriers by 1.2 kJ/mol (1.4%) on average, and by at most 4. The forces leave out the grid's response. Adding it, on a finer grid, moved 34 structures' free energies by 0.3 kJ/mol on average (0.4% of a typical barrier), and by at most 3.", "separate_reactants": {"about": "The zero of every level is the cluster alone at 1 mol/L, and the etchant together with its waters at 1 mol/L, each in the continuum.", "cluster": {"centre": "Si2", "centre's_charge": 1.71, "centre's_neighbours": [{"atoms": "Si2–H6", "group": "H, which leaves", "length_ang": 1.467, "bond_order": 0.85, "charge": -0.22}, {"atoms": "Si2–O1", "group": "OH", "length_ang": 1.639, "bond_order": 0.76, "charge": -0.92, "hydrogen_bonds_accepted": 0, "angle_from_the_leaving_atom": 106}, {"atoms": "Si2–O3", "group": "OH", "length_ang": 1.643, "bond_order": 0.76, "charge": -0.92, "hydrogen_bonds_accepted": 0, "angle_from_the_leaving_atom": 105}, {"atoms": "Si2–O4", "group": "OH", "length_ang": 1.646, "bond_order": 0.74, "charge": -0.92, "hydrogen_bonds_accepted": 0, "angle_from_the_leaving_atom": 114}], "highest_filled_eV": -11.606, "lowest_empty_eV": 0.813}, "etchant_with_its_waters": {"molecules": "OCl⁻ + 3 H₂O", "highest_filled_eV": -9.177, "imaginary_modes_counted_as_real_per_cm": ["35i"]}}, "mechanism": "oxidation in several steps", "lowest_path_found": [{"point": "the reactants' complex", "molecules": "SiH₄O₃ + OCl⁻ + 3 H₂O", "free_energy_at_25_C_kJ_per_mol": {"ωB97M-V": 10.2, "PBE0-D3(BJ)": 1.2, "r²SCAN-D4": -1.2, "LC-ωPBE-D3(BJ)": 11.6, "CCSD(T)": 13.5, "ωB97M-V in C-PCM": 1.7}, "energy_without_thermal_terms_by_ωB97M-V_kJ_per_mol": -58.8, "centre": "Si2", "centre's_charge": 1.66, "centre's_neighbours": [{"atoms": "Si2–H5", "group": "H, which leaves", "length_ang": 1.473, "bond_order": 0.85, "charge": -0.22}, {"atoms": "Si2–O1", "group": "OH", "length_ang": 1.64, "bond_order": 0.77, "charge": -0.95, "hydrogen_bonds_accepted": 0, "angle_from_the_leaving_atom": 107}, {"atoms": "Si2–O3", "group": "OH", "length_ang": 1.64, "bond_order": 0.77, "charge": -0.95, "hydrogen_bonds_accepted": 0, "angle_from_the_leaving_atom": 107}, {"atoms": "Si2–O4", "group": "OH", "length_ang": 1.641, "bond_order": 0.77, "charge": -0.95, "hydrogen_bonds_accepted": 0, "angle_from_the_leaving_atom": 107}]}, {"point": "saddle 1", "what": "Between the two ends of its descents, Si2–O6 forms.", "unstable_mode_per_cm": "68i", "that_mode_mostly_changes": ["Si2–O6"], "free_energy_at_25_C_kJ_per_mol": {"ωB97M-V": 33.3, "PBE0-D3(BJ)": 37.9, "r²SCAN-D4": 29.6, "LC-ωPBE-D3(BJ)": 41.2, "CCSD(T)": 37.9, "ωB97M-V in C-PCM": 32.6}, "energy_without_thermal_terms_by_ωB97M-V_kJ_per_mol": -42.0, "centre": "Si2", "centre's_charge": 1.64, "centre's_neighbours": [{"atoms": "Si2–H5", "group": "H, which leaves", "length_ang": 1.471, "bond_order": 0.81, "charge": -0.25}, {"atoms": "Si2–O1", "group": "OH", "length_ang": 1.67, "bond_order": 0.71, "charge": -0.92, "hydrogen_bonds_accepted": 0, "angle_from_the_leaving_atom": 119}, {"atoms": "Si2–O3", "group": "OH", "length_ang": 1.694, "bond_order": 0.66, "charge": -0.95, "hydrogen_bonds_accepted": 0, "angle_from_the_leaving_atom": 96}, {"atoms": "Si2–O4", "group": "OH", "length_ang": 1.653, "bond_order": 0.74, "charge": -0.94, "hydrogen_bonds_accepted": 0, "angle_from_the_leaving_atom": 120}, {"atoms": "Si2–O6", "group": "O(Cl)", "length_ang": 2.239, "bond_order": 0.24, "charge": -0.72, "hydrogen_bonds_accepted": 2, "angle_from_the_leaving_atom": 79}]}, {"point": "intermediate 1", "what": "an adduct", "molecules": "SiH₄O₄Cl⁻ + 3 H₂O", "free_energy_at_25_C_kJ_per_mol": {"ωB97M-V": 30.1, "PBE0-D3(BJ)": 33.2, "r²SCAN-D4": 24.4, "LC-ωPBE-D3(BJ)": 39.0, "CCSD(T)": 32.8, "ωB97M-V in C-PCM": 26.0}, "energy_without_thermal_terms_by_ωB97M-V_kJ_per_mol": -48.2, "centre": "Si2", "centre's_charge": 1.62, "centre's_neighbours": [{"atoms": "Si2–H5", "group": "H, which leaves", "length_ang": 1.489, "bond_order": 0.77, "charge": -0.25}, {"atoms": "Si2–O1", "group": "OH", "length_ang": 1.694, "bond_order": 0.66, "charge": -0.9, "hydrogen_bonds_accepted": 1, "angle_from_the_leaving_atom": 123}, {"atoms": "Si2–O3", "group": "OH", "length_ang": 1.734, "bond_order": 0.59, "charge": -0.91, "hydrogen_bonds_accepted": 1, "angle_from_the_leaving_atom": 90}, {"atoms": "Si2–O4", "group": "OH", "length_ang": 1.676, "bond_order": 0.71, "charge": -0.92, "hydrogen_bonds_accepted": 0, "angle_from_the_leaving_atom": 122}, {"atoms": "Si2–O6", "group": "O(Cl)", "length_ang": 1.889, "bond_order": 0.45, "charge": -0.73, "hydrogen_bonds_accepted": 1, "angle_from_the_leaving_atom": 77}]}, {"point": "saddle 2", "what": "Between the two ends of its descents, H5–O6 forms, Si2–H5 breaks and O6–Cl7 breaks.", "unstable_mode_per_cm": "428i", "that_mode_mostly_changes": ["H5–O6", "O6–Cl7"], "free_energy_at_25_C_kJ_per_mol": {"ωB97M-V": 72.5, "PBE0-D3(BJ)": 57.2, "r²SCAN-D4": 28.8, "LC-ωPBE-D3(BJ)": 96.0, "CCSD(T)": 70.3, "ωB97M-V in C-PCM": 67.7}, "energy_without_thermal_terms_by_ωB97M-V_kJ_per_mol": -0.6, "centre": "Si2", "centre's_charge": 1.69, "centre's_neighbours": [{"atoms": "Si2–H5", "group": "H, which leaves", "length_ang": 1.586, "bond_order": 0.56, "charge": -0.21}, {"atoms": "Si2–O1", "group": "OH", "length_ang": 1.726, "bond_order": 0.58, "charge": -0.86, "hydrogen_bonds_accepted": 2, "angle_from_the_leaving_atom": 165}, {"atoms": "Si2–O3", "group": "OH", "length_ang": 1.685, "bond_order": 0.67, "charge": -0.94, "hydrogen_bonds_accepted": 0, "angle_from_the_leaving_atom": 94}, {"atoms": "Si2–O4", "group": "OH", "length_ang": 1.664, "bond_order": 0.71, "charge": -0.95, "hydrogen_bonds_accepted": 0, "angle_from_the_leaving_atom": 91}, {"atoms": "Si2–O6", "group": "O(Cl)", "length_ang": 1.718, "bond_order": 0.64, "charge": -0.68, "hydrogen_bonds_accepted": 0, "angle_from_the_leaving_atom": 66}], "other_changing_bonds": [{"atoms": "H5–O6", "length_ang": 1.808, "bond_order": 0.16}, {"atoms": "O6–Cl7", "length_ang": 1.922, "bond_order": 0.76}]}, {"point": "the products' complex", "molecules": "SiH₄O₄ + Cl⁻ + 3 H₂O", "free_energy_at_25_C_kJ_per_mol": {"ωB97M-V": -422.3, "PBE0-D3(BJ)": -421.9, "r²SCAN-D4": -426.0, "LC-ωPBE-D3(BJ)": -419.5, "CCSD(T)": -425.7, "ωB97M-V in C-PCM": -431.9}, "energy_without_thermal_terms_by_ωB97M-V_kJ_per_mol": -503.9, "centre": "Si2", "centre's_charge": 1.94, "centre's_neighbours": [{"atoms": "Si2–H5", "group": "H(O), which leaves", "length_ang": 4.436, "bond_order": 0, "charge": 0.42}, {"atoms": "Si2–O1", "group": "OH", "length_ang": 1.637, "bond_order": 0.74, "charge": -0.92, "hydrogen_bonds_accepted": 0}, {"atoms": "Si2–O3", "group": "OH", "length_ang": 1.634, "bond_order": 0.76, "charge": -0.95, "hydrogen_bonds_accepted": 0}, {"atoms": "Si2–O4", "group": "OH", "length_ang": 1.635, "bond_order": 0.75, "charge": -0.95, "hydrogen_bonds_accepted": 0}, {"atoms": "Si2–O9", "group": "OH", "length_ang": 1.641, "bond_order": 0.74, "charge": -0.94, "hydrogen_bonds_accepted": 0}]}], "barrier": {"at_25_C_kJ_per_mol": {"ωB97M-V": 72.5, "PBE0-D3(BJ)": 57.2, "r²SCAN-D4": 30.8, "LC-ωPBE-D3(BJ)": 96.0, "CCSD(T)": 70.3, "ωB97M-V in C-PCM": 67.7}, "range_over_the_methods_kJ_per_mol": 65.2, "that_range_as_percent_of_ωB97M-V's_barrier": 90, "by_ωB97M-V_it_runs": "from the separate reactants to saddle 2", "its_parts_by_ωB97M-V_kJ_per_mol": {"energy_in_a_vacuum": -61.6, "the_continuum": 61.0, "zero_point_energy": 14.4, "thermal_enthalpy": -5.2, "minus_T_times_entropy": 63.9}, "the_same_rise_by_the_structures'_B3LYP-D4_kJ_per_mol": 56.4}, "rates": [{"celsius": 25, "barrier_by_ωB97M-V_kJ_per_mol": 72.5, "log10_of_the_rate_per_second_with_1_mol_per_L_of_etchant": {"ωB97M-V": 0.1, "PBE0-D3(BJ)": 2.8, "r²SCAN-D4": 7.4, "LC-ωPBE-D3(BJ)": -4.0, "CCSD(T)": 0.5, "ωB97M-V in C-PCM": 0.9}, "log10_of_the_dilute_rate_constant_from_the_separate_reactants_by_ωB97M-V_L_per_mol_s": 0.1}, {"celsius": 80, "barrier_by_ωB97M-V_kJ_per_mol": 83.8, "log10_of_the_rate_per_second_with_1_mol_per_L_of_etchant": {"ωB97M-V": 0.5, "PBE0-D3(BJ)": 2.7, "r²SCAN-D4": 6.8, "LC-ωPBE-D3(BJ)": -3.0, "CCSD(T)": 0.8, "ωB97M-V in C-PCM": 1.2}}], "net_reaction": {"about": "That bond's reaction with the neutral reagent, between separate molecules in the continuum with no explicit water, each at 1 mol/L but for water, which is pure. The path's own products may differ from these, as by taking up water. Against eight measured equilibria, ωB97M-V's net reactions are 28 kJ/mol (109%) too favourable for the four in which HF replaces a borate's OH, and 6 (47%) off on average for the rest.", "smiles": "OCl + O[SiH](O)O >> Cl + O[Si](O)(O)O", "free_energy_at_25_C_kJ_per_mol": {"ωB97M-V": -361.0, "PBE0-D3(BJ)": -356.6, "r²SCAN-D4": -363.0, "LC-ωPBE-D3(BJ)": -365.9, "CCSD(T)": -367.4, "ωB97M-V in C-PCM": -361.3}, "energy_without_thermal_terms_by_ωB97M-V_kJ_per_mol": -369.1}, "other_saddles_or_held_points": {"about": "These are the structures' own B3LYP-D4 energies, with no thermal terms, above the reactants' complex. None is on the paths above.", "list": [{"between": ["the reactants' complex", "the products' complex"], "is_a_saddle": true, "energy_kJ_per_mol": 69.1, "changing_bonds_ang": ["Si–H 1.57", "H–O 1.75", "O–Cl 1.94"]}]}, "starts_in_the_search": 9019, "series": ["Si–H, with OH or SiH₃ on the centre, in which what changes is the number of SiH₃ groups on the centre", "Si–H, with OH or GeH₃ on the centre, in which what changes is the number of GeH₃ groups on the centre", "Si–H, with H or OH on the centre, in which what changes is the number of OH groups on the centre", "Si–H, with OH or F on the centre, in which what changes is the number of F groups on the centre", "Si(OH)₃–H with each etchant"], "structures_ang": {"the separate cluster": ["O 0.189 -1.413 -0.868", "Si 0.120 0.157 -0.403", "O 1.232 0.567 0.734", "O -1.411 0.406 0.147", "H -0.138 -2.109 -0.278", "H 0.459 0.957 -1.584", "H 1.162 0.207 1.633", "H -1.613 1.229 0.619"], "the reactants' complex": ["O 0.951 1.432 -1.690", "Si 0.070 0.169 -2.257", "O -1.508 0.291 -1.825", "O 0.716 -1.270 -1.807", "H 0.127 0.227 -3.728", "O -0.113 0.015 1.859", "Cl -0.180 -0.029 3.555", "O -2.297 -0.614 0.570", "O 1.621 -1.564 0.703", "O 0.461 2.332 0.789", "H 0.780 1.782 -0.770", "H -1.810 -0.067 -0.943", "H 1.060 -1.393 -0.877", "H -2.367 -1.581 0.567", "H -1.490 -0.409 1.138", "H 0.974 -0.997 1.228", "H 1.479 -2.470 1.014", "H 1.273 2.670 1.196", "H 0.255 1.476 1.279"], "saddle 1": ["O 1.435 -1.747 1.034", "Si 1.397 -1.079 -0.496", "O 2.109 -2.359 -1.348", "O -0.085 -1.067 -1.227", "H 2.413 -0.079 -0.858", "O 0.613 0.733 0.560", "Cl 1.807 1.588 1.419", "O -0.622 2.477 -1.052", "O -1.572 0.343 2.052", "O -2.437 0.369 -0.622", "H 1.009 -1.204 1.713", "H 1.632 -3.202 -1.324", "H -0.840 -0.518 -0.918", "H -0.220 2.430 -1.932", "H -0.083 1.853 -0.489", "H -1.523 -0.550 2.425", "H -0.706 0.471 1.573", "H -1.990 1.209 -0.866", "H -2.336 0.331 0.355"], "intermediate 1": ["O 0.449 -0.945 0.999", "Si 0.922 -0.550 -0.578", "O 1.886 0.794 -0.057", "O 2.214 -1.448 -1.154", "H 0.140 0.362 -1.458", "O -0.372 -1.703 -1.328", "Cl -0.421 -3.371 -0.885", "O 0.314 2.921 0.625", "O -2.805 -0.473 -0.442", "O -1.496 1.019 1.637", "H -0.078 -1.754 1.090", "H 2.543 0.603 0.629", "H 1.991 -2.290 -1.577", "H 0.067 3.358 -0.204", "H 0.930 2.191 0.354", "H -2.445 0.111 0.259", "H -2.012 -0.928 -0.797", "H -1.004 1.797 1.291", "H -0.821 0.307 1.596"], "saddle 2": ["O 0.436 0.346 0.700", "Si 1.355 0.224 -0.756", "O 2.392 -0.960 -0.155", "O 0.101 -0.324 -1.702", "H 2.246 0.518 -2.035", "O 1.918 1.844 -0.852", "Cl 1.525 3.168 0.486", "O -2.071 1.470 0.589", "O -0.762 -1.964 1.587", "O -2.367 -1.084 -0.555", "H -1.131 1.168 0.632", "H 3.120 -1.187 -0.752", "H -0.742 -0.604 -1.277", "H -1.938 -1.558 0.192", "H -2.069 2.204 -0.043", "H -0.244 -1.162 1.329", "H -0.180 -2.712 1.382", "H 0.893 0.788 1.431", "H -2.482 -0.174 -0.203"], "the products' complex": ["O 3.087 1.341 1.375", "Si 1.669 0.644 0.944", "O 1.997 -0.801 0.255", "O 1.006 1.709 -0.103", "H -2.279 1.911 -0.633", "O -1.627 1.194 -0.605", "Cl -2.026 -0.835 1.728", "O -0.171 -2.207 -0.463", "O 0.743 0.466 2.287", "O -0.985 -0.620 -2.588", "H 3.717 0.816 1.889", "H 1.223 -1.368 -0.021", "H 0.044 1.606 -0.308", "H -0.470 -1.732 -1.276", "H -0.806 -1.913 0.228", "H -0.140 0.033 2.183", "H -1.896 0.611 0.149", "H -1.313 0.088 -1.986", "H -1.772 -0.941 -3.054"]}, "run_times": ["search by a learned potential (OrbMol-v2) plus a model of solvation, 2 runs (11 to 19 atoms): 164 to 1,406 s each on 16 vCPUs (AMD EPYC).", "convergence of saddles, with the descents to their ends, by B3LYP-D4 in C-PCM water, in PySCF, 3 runs (19 atoms): 282 to 516 s each on 8 vCPUs (AMD EPYC, Intel Xeon).", "relaxation of the lowest candidates by B3LYP-D4 in C-PCM water, in PySCF, 3 runs (19 atoms): 223 to 311 s each on 8 vCPUs (Intel Xeon).", "vibrations by B3LYP-D4 in C-PCM water, in PySCF, 5 runs (19 atoms): 291 to 427 s each on 16 vCPUs (AMD EPYC, Intel Xeon).", "def2-TZVPD single points in PySCF, in four functionals in SMD water, and in ωB97M-V also in C-PCM and a vacuum, 11 runs (2 to 19 atoms): 9 to 700 s each on 4 vCPUs (AMD EPYC, Intel Xeon).", "search by a learned potential (OrbMol-v2) plus a model of solvation, 4 runs (2 to 9 atoms): 9 to 208 s each on 4 vCPUs (AMD EPYC).", "relaxation of the lowest candidates by B3LYP-D4 in C-PCM water, in PySCF, 5 runs (2 to 11 atoms): 16 to 142 s each on 4 vCPUs (AMD EPYC, Intel Xeon).", "vibrations by B3LYP-D4 in C-PCM water, in PySCF, 5 runs (2 to 11 atoms): 7 to 135 s each on 4 vCPUs (AMD EPYC)."]}